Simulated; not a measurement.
{"material": "amorphous Ge₂₁S₆₅Te₁₄", "nominal_atomic_percent": {"Ge": 21.0, "S": 65.0, "Te": 14.0}, "how_its_cells_were_made": "A learned potential (a NEP) cooled 6 melts of about 100 atoms (starting temperature 1200 K) at 0.7 K/ps, under 0.3 GPa, and another, PET-MAD, annealed them. VASP, in r²SCAN+rVV10 without spin, then relaxed each glass's atoms and volume at 0 K. The melts were cooled under a load, which was chosen to bring six trial glasses near their measured densities. So fast a quench leaves more disorder than a real glass has, and the composition may really crystallise or unmix.", "cell": "Number 2 of 6. One cell's values scatter about the glass's.", "atoms_in_the_cell": {"Ge": 21, "S": 65, "Te": 14}, "structure": {"method": "A learned potential's quench, last relaxed in r²SCAN+rVV10 by our DFT code.", "cubic_cell_side_angstrom": 14.278, "positions_angstrom": {"Ge": [[3.59, 5.2, 12.24], [0.74, 3.55, 2.79], [2.87, 2.46, 0.14], [11.92, 5.38, 12.35], [4.8, 8.63, 12.69], [6.21, 9.18, 4.78], [8.32, 2.77, 1.64], [10.7, 12.09, 3.61], [11.04, 0.55, 1.74], [12.54, 3.28, 9.86], [2.74, 4.04, 4.86], [9.38, 4.14, 10.59], [2.8, 6.36, 7.48], [5.64, 4.3, 6.68], [3.67, 1.86, 10.97], [0.65, 5.85, 10.64], [12.06, 11.95, 0.28], [9.46, 9.79, 6.08], [4.83, 11.76, 3.09], [7.3, 2.07, 10.23], [5.56, 0.22, 1.31]], "S": [[7.18, 11.18, 8.3], [12.88, 6.75, 10.81], [7.87, 8.21, 5.88], [9.82, 10.06, 3.85], [7.38, 1.18, 0.42], [13.82, 10.84, 8.95], [7.91, 4.28, 6.49], [5.28, 6.63, 11.86], [5.8, 13.75, 3.42], [10.85, 4.38, 8.91], [3.52, 10.97, 4.75], [10.3, 10.8, 13.68], [12.84, 3.99, 3.14], [4.83, 7.45, 4.28], [4.99, 2.5, 7.9], [10.96, 8.89, 7.37], [2.19, 7.02, 9.56], [1.9, 4.42, 6.88], [6.84, 9.64, 12.74], [12.66, 5.84, 0.1], [13.93, 10.84, 13.95], [13.49, 10.29, 12.05], [5.71, 1.04, 11.4], [2.08, 5.31, 3.14], [12.34, 3.21, 12.1], [4.38, 12.16, 9.44], [13.11, 11.55, 5.52], [1.56, 2.2, 4.36], [1.52, 5.87, 12.71], [12.68, 1.33, 8.84], [1.34, 10.89, 2.6], [8.19, 4.51, 4.5], [9.23, 2.06, 11.39], [6.67, 10.43, 3.01], [13.34, 6.58, 5.28], [8.15, 11.2, 10.16], [4.32, 4.1, 14.02], [3.7, 4.0, 10.38], [12.56, 11.71, 2.43], [9.37, 13.56, 2.58], [5.04, 6.24, 7.64], [5.3, 12.93, 14.12], [11.46, 12.95, 10.94], [2.53, 0.97, 9.24], [3.05, 9.68, 11.82], [2.39, 1.19, 12.66], [9.74, 5.79, 12.07], [11.39, 12.76, 5.62], [2.21, 8.07, 6.22], [7.95, 9.32, 11.03], [12.32, 2.35, 4.27], [7.91, 1.02, 8.36], [0.74, 2.91, 0.68], [7.9, 2.52, 3.8], [11.72, 14.07, 14.02], [6.11, 0.93, 7.28], [10.48, 2.62, 1.16], [3.79, 1.48, 1.88], [0.37, 3.96, 9.54], [5.02, 10.49, 6.13], [12.8, 0.71, 3.16], [7.76, 4.62, 0.48], [7.27, 4.31, 9.88], [4.92, 3.83, 4.62], [8.6, 11.73, 6.94]], "Te": [[8.2, 6.75, 1.5], [3.21, 11.82, 1.02], [11.32, 9.17, 12.17], [1.16, 8.49, 2.3], [11.44, 11.09, 9.09], [13.37, 0.01, 10.74], [11.5, 7.93, 0.52], [14.12, 8.2, 6.84], [5.46, 6.44, 2.19], [0.33, 12.39, 7.19], [2.1, 12.99, 9.93], [4.28, 8.78, 0.96], [3.55, 9.93, 9.45], [12.91, 8.05, 3.38]]}}, "density": {"method": "The volume that VASP's r²SCAN+rVV10 gave after the learned potential's quench.", "known_error": "It was about 4% under the measured density in 32 chalcogenide glasses and films.", "g_per_cm3": 3.08}, "thermal_conductivity": {"method": "Calculated by the harmonic theory of Allen and Feldman, in r²SCAN+rVV10 without spin, by our plane-wave PAW DFT code. That relaxed the cell's atoms again at its volume, to 0.003 eV/Å, and found its force constants by perturbation theory, at 300 eV and Γ. They were interpolated to 4×4×4 wavevectors, with the long-ranged forces of the Born charges. A mode's diffusivity sums its couplings to the others by the heat flux, and we gave that sum's delta function a Gaussian's standard deviation of 0.54 meV, which is four spacings of the lower half of the modes. The modes have Bose–Einstein statistics, and the structure is frozen at every temperature. Anharmonicity, the long free paths of sound waves, any electrons' heat and a film's interfaces are left out.", "known_error": "It usually reads low, and it failed its check on changes. For about 35 chalcogenide glasses and films at room temperature, it gave a median of about 0.75 of the measured value, and 0.6 to 1.15 for eight in ten. Most bulk selenides read about 0.7, as did Ge₂Sb₂Te₅, the best-measured film, while one laboratory's films and two Te-rich glasses mostly read high. It followed the changes among bulk Ge–Ga–Se glasses, but among like tellurides it did worse than assuming none. Other temperatures are unchecked, and many such glasses soften or crystallise below 600 K.", "at_300_k_w_per_m_k": 0.174, "along_x_y_and_z_at_300_k_w_per_m_k": [0.185, 0.166, 0.17], "by_temperature_w_per_m_k": {"100 K": 0.144, "150 K": 0.159, "200 K": 0.167, "250 K": 0.171, "300 K": 0.174, "400 K": 0.177, "500 K": 0.178, "600 K": 0.179}}, "dielectric_response": {"method": "Perturbation theory in r²SCAN+rVV10 by our DFT code, on one shifted k-point, with the ions' part from the harmonic modes at Γ. One soft mode can dominate that part in a cell.", "known_error": "These weren't checked against measurements, and defect levels in a quenched cell's gap can inflate them. In 99 chalcogenide cells the electronic constant was a median 6% above that of a method in VASP, and the static one 9%. In this cell, the program warned that the k-points may be too few for this response.", "electronic_dielectric_constant": 6.05, "static_dielectric_constant": 10.3, "mean_born_charges_e": {"Ge": 2.68, "S": -1.09, "Te": 1.04}}, "run_times": ["r²SCAN+rVV10 relaxation, perturbation theory with a field and Allen–Feldman sums in our DFT code (100 atoms): 690 s on 16 vCPUs (AMD EPYC)."]}